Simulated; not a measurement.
{"formula": "BaAgGa", "space_group": "C2/m", "property": "relaxed structure and formation energy", "method": {"name": "r²SCAN", "program": "dft", "known_error": "On alloys and other crystals with few anions or none in our tests, it missed measured formation enthalpies by 0.05 eV per atom and volumes by 1.5% on average. Its competing phases and elements may have used any of our builds. Put on one zero, their energies agreed within 0.13 meV per atom in nine of ten, but about one magnetic run in fifty ended in another state."}, "notes": ["The hull is built from a list of measured and predicted phases of these elements, in the same method. Most of those were relaxed by a learned potential and then loosely by DFT, which in a few left the potential's cell as it was.", "In our tests the cohesive energies of 22 transition metals missed by 0.4 eV per atom on average, and a compound carries its elements' errors in proportion.", "The states at the Fermi level are averaged over about 0.1 eV.", "The formation energy is relative to bcc Ba, fcc Ag and α-Ga.", "Our list of phases has no other structure of this formula, so none was compared."], "caution": "Some of these results are doubtful; see the notes after them.", "values": {"formation_energy_eV_per_atom": -0.366, "energy_above_hull_meV_per_atom": 68, "cohesive_energy_eV_per_atom": 2.95, "band_gap_eV": 0.0, "states_at_fermi_level_per_eV_per_atom": 0.41, "unenhanced_sommerfeld_coefficient_mJ_per_K2_per_mol_of_atoms": 0.95, "density_g_per_cm3": 6.26, "volume_Å3_per_atom": 27.84, "magnetic_order": "none", "dimensions_of_bonding": 3, "is_polar": false, "nearest_neighbours_Å": {"Ga–Ga": 2.56, "Ag–Ga": 2.7, "Ba–Ag": 3.31}, "neighbours": {"Ba": "6 Ag (4 at 3.31 to 3.45 and 2 at 3.98 Å), 6 Ga at 3.54 to 3.63 Å and 3 Ba (1 at 3.80 and 2 at 4.05 Å)", "Ag": "3 Ga (2 at 2.70 and 1 at 2.87 Å), 6 Ba (4 at 3.31 to 3.45 and 2 at 3.98 Å) and 2 Ag at 3.57 Å", "Ga": "1 Ga at 2.56 Å, 3 Ag (2 at 2.70 and 1 at 2.87 Å) and 6 Ba at 3.54 to 3.63 Å"}, "lowest_mixture_of_other_formulas": [{"formula": "BaAg2", "space_group": "P6/mmm", "share_of_atoms": 0.5, "formation_energy_eV_per_atom": -0.291, "structure_is_from": "the Materials Project"}, {"formula": "BaGa2", "space_group": "P6/mmm", "share_of_atoms": 0.5, "formation_energy_eV_per_atom": -0.577, "structure_is_from": "the Materials Project"}], "energy_above_that_mixture_meV_per_atom": 68}, "structure": {"cell": {"a": 11.099, "b": 4.874, "c": 8.35, "beta": 132.3}, "sites": [["Ba", "4i", 0.229, 0, 0.1738], ["Ag", "4i", 0.3994, 0, 0.686], ["Ga", "4i", 0.0512, 0, 0.4009]], "relaxed_in": "r²SCAN", "before_relaxation": {"source": "a guess, made by putting other elements into a known structure and scaling its cell", "space_group": "C2/m", "cell": {"a": 11.32, "b": 4.996, "c": 8.142, "beta": 133.83}, "sites": [["Ba", "4i", 0.2427, 0, 0.1951], ["Ag", "4i", 0.4329, 0, 0.7555], ["Ga", "4i", 0.0515, 0, 0.3939]]}}, "notes_on_the_results": {"notes": ["DFT reaches this structure both by itself and after a learned potential has taken the relaxation's first steps. No distortion of lower symmetry was looked for, except any that an order of spins or orbitals brings, so the crystal may be unstable against one.", "The crystal's relaxation moved far from the starting structure.", "The BaAg₂ in the mixture lies 7 meV per atom below a measured form, which is in space group Imma (COD 2009180).", "No lower state came from starting with parallel spins."]}, "run_times": {"relaxation_and_ground_state": ["The learned potential PET-MAD, first guess at the structure, which DFT may not use (6 atoms): 11 s on 4 vCPUs (AMD EPYC).", "r²SCAN single point, 6 runs (6 atoms): from 18 s (240 k-points, light settings) to 37 s (240 k-points, spin-polarised, light settings) on 4 vCPUs (Intel Xeon), summing to 2.6 min.", "r²SCAN relaxation, 3 runs (6 atoms, 256 k-points): from 8 s (2 steps) to 25 s (8 steps) on 16 vCPUs, summing to 49 s.", "r²SCAN relaxation (6 atoms, 96 k-points, 4 steps): 23 s on 4 vCPUs (Intel Xeon).", "r²SCAN single point with band energies (6 atoms, 256 k-points, bands at 368 k-points): 14 s on 16 vCPUs (Intel Xeon).", "Together these used 30 vCPU-minutes."]}}